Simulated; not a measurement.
{"material": "amorphous SiO₂/largely crystalline HfO₂ with an oxide layer of 75% Nb and 25% Te", "family": "dipole layers between amorphous silica and largely crystalline hafnia", "design": {"dopant": "Te", "codopant": "Nb", "share": 75}, "added_cations_1e14_per_cm2": {"Nb": 5.44, "Te": 1.81}, "method": "Learned potentials made this structure. NEP89 quenched the two films, and PET-MAD relaxed them, and then, with every mass set to 25 u, melted the middle of the stack at 5000 K, held it at 3200 K for 4.5 ps, cooled it to 1400 K in 9 ps and then to 100 K, and relaxed it. r²SCAN at 500 eV (PAW, Γ point, dipole correction) then relaxed it for up to 12 steps, towards 0.12 eV/Å. Atoms tagged 0 stayed where the potentials put them, and those tagged 2 moved as one body. The undoped stacks' and crystalline oxides' values were calculated beforehand in the DFT code, with the same PAW files. A threshold shift is the vacuum step of a blank, which is the same stack with a layer of HfO₂, less this stack's.", "check_against_measurements": "This method missed its check: for six elements, differences between mean shifts were 0.32 V off, where 0.25 was allowed and predicting no change gives 0.44. That supports a large change's direction, and not its size. The other quantities are unchecked. No measured shift was compared for Nb. No measured shift was compared for Te.", "limits": "There is no silicon channel, gate metal or fixed charge, and the layer was put at the interface by hand. The potentials have no explicit long-range electrostatics. PET-MAD's energies favour large dipoles more than r²SCAN's do, so it probably exaggerates differences between layers. The slab's free faces can set its gap. The melt's height is fixed by an assumed volume for each oxide, which the added thickness mostly repeats.", "note": "This is one small glass. Its step scatters from glass to glass by 0.6 to 1.2 V, depending on the layer, so only the mean of many is a prediction. A state's shares are as the DFT code divides it among the atoms, and another division would give other shares.", "zero_of_the_shifts": "The blank only adds HfO₂ to HfO₂, which should shift nothing, yet its vacuum step lies 0.26 ± 0.05 V from that of the stack with no layer, for an unknown cause. So the zero of these shifts is unsure by about that much, and those from the blank were mostly more negative than the measured ones.", "threshold_shift_of_all_cells_V": {"mean": -0.487, "standard_error": 0.064, "cells": 126, "mean_from_the_stack_with_no_layer": -0.21}, "r2SCAN": {"vacuum_step_hafnia_less_silica_eV": -0.848, "slab_gap_eV": 3.481, "highest_filled_state_shares": {"O": 0.95, "Si": 0.0, "Hf": 0.04, "Nb": 0.0, "Te": 0.0}, "lowest_empty_state_shares": {"O": 0.33, "Si": 0.0, "Hf": 0.01, "Nb": 0.55, "Te": 0.11}, "threshold_shift_V": -0.567, "largest_force_left_eV_per_angstrom": 0.115, "dopants": {"Nb": {"effective_coordination_number": 4.42, "oxygen_bond_angstrom": 1.905, "share_of_its_oxygens_on_Si": 0.21, "share_of_its_oxygens_on_Hf": 0.42}, "Te": {"effective_coordination_number": 3.03, "oxygen_bond_angstrom": 1.915, "share_of_its_oxygens_on_Si": 0.14, "share_of_its_oxygens_on_Hf": 0.29}}, "Si_O_Si_bridges": 45, "oxygens_on_one_Si": 6, "O_O_bonds": 0}, "structure_from_the_learned_potentials": {"cell_angstrom": [10.5, 10.5, 30.0], "elements": "O O O O O Si Si O Si Si Si O Si Si O O O Si O Si Si O O Si Si Si O O O O O Si O O O O O O O O Si O O O Si O O O O O O O O Si O O O Si Si O Si Si Si O Si O Si O O O O O Hf O O O Hf O Hf O O O O O O O Hf O O O Hf Hf O O O O Hf O O O O O O Hf Hf O Hf O Hf O O Hf O O Hf Hf O O Hf O Hf O Hf O Hf O Hf O O Hf O Hf O O Hf O O O O O O O Hf Hf O O Nb Nb O O O O Nb O O Nb O O O O O O Nb O O Te Nb Te O O O", "tags": "101011000000111100101101001100010011001110100001010111001011010010110110211222221212112212212221212111111112222111222112211211122212121221211211111111111111111111111111111", "positions_angstrom": [[8.186, 7.504, 11.373], [6.463, 9.793, 5.335], [7.108, 5.35, 12.49], [7.145, 3.904, 5.716], [1.952, 4.361, 12.724], [9.4, 0.924, 9.131], [5.062, 9.721, 6.173], [4.737, 3.018, 6.259], [2.286, 0.317, 6.253], [1.471, 7.931, 7.522], [6.609, 5.971, 8.608], [3.157, 4.156, 7.989], [1.826, 8.384, 12.909], [7.969, 5.87, 11.14], [1.345, 8.303, 9.12], [4.147, 5.785, 20.924], [5.326, 6.929, 8.234], [5.747, 4.28, 6.451], [3.081, 9.224, 13.494], [3.699, 2.698, 7.449], [1.284, 9.638, 10.063], [4.704, 1.011, 11.049], [3.79, 0.089, 5.617], [2.763, 5.489, 11.881], [8.681, 3.822, 6.284], [6.807, 9.943, 8.602], [10.326, 10.352, 9.913], [6.65, 2.141, 12.442], [4.597, 8.189, 6.063], [6.177, 4.528, 8.002], [0.676, 4.201, 8.628], [3.586, 1.445, 9.934], [8.748, 3.639, 7.904], [8.982, 10.395, 5.396], [0.59, 9.247, 16.965], [6.688, 5.828, 10.165], [1.889, 9.407, 6.964], [8.011, 6.479, 7.888], [9.659, 2.361, 9.871], [7.769, 0.646, 9.186], [2.177, 4.109, 9.298], [4.516, 2.015, 8.668], [3.153, 3.471, 15.279], [9.978, 0.842, 7.612], [9.97, 1.032, 5.996], [5.452, 10.163, 7.712], [8.366, 7.775, 5.573], [2.56, 2.737, 10.15], [2.732, 6.909, 7.269], [4.986, 0.491, 13.633], [0.962, 0.732, 5.389], [4.377, 5.298, 11.975], [2.561, 0.156, 9.783], [3.423, 0.234, 13.933], [9.45, 2.54, 5.637], [2.49, 1.681, 7.126], [5.694, 7.616, 12.046], [7.912, 9.303, 5.914], [6.843, 8.522, 11.339], [6.502, 8.899, 9.8], [9.066, 6.73, 6.628], [5.593, 6.119, 12.668], [4.341, 6.862, 6.924], [4.889, 5.607, 6.019], [5.799, 0.773, 12.251], [9.337, 5.275, 5.946], [9.668, 3.852, 9.23], [6.818, 9.995, 12.048], [0.046, 7.358, 6.958], [2.352, 5.349, 10.319], [9.116, 4.964, 10.372], [7.828, 9.237, 7.548], [9.654, 9.39, 23.125], [4.115, 9.313, 20.983], [4.69, 5.337, 16.916], [0.267, 0.64, 22.846], [6.986, 7.639, 24.216], [5.834, 2.39, 24.655], [4.395, 2.388, 23.136], [3.026, 9.381, 24.598], [6.856, 9.41, 20.836], [0.582, 5.89, 24.661], [4.173, 0.678, 19.347], [5.835, 5.893, 24.655], [6.915, 2.374, 20.871], [9.401, 2.467, 20.861], [6.987, 4.14, 24.221], [3.025, 5.884, 24.609], [7.055, 6.152, 17.555], [0.268, 4.138, 22.849], [9.652, 2.39, 23.128], [2.901, 7.553, 20.514], [2.989, 0.638, 22.65], [5.515, 4.138, 22.839], [3.026, 2.38, 24.614], [0.447, 2.481, 14.747], [9.653, 5.89, 23.124], [4.136, 2.518, 21.021], [0.583, 2.387, 24.665], [1.584, 2.262, 20.445], [7.086, 4.271, 15.163], [1.799, 2.389, 17.464], [1.504, 7.486, 18.954], [5.461, 2.337, 19.407], [0.205, 5.916, 19.436], [3.924, 4.177, 18.957], [2.646, 0.544, 20.614], [5.516, 7.636, 22.83], [4.398, 5.886, 23.135], [2.992, 7.626, 22.65], [8.274, 2.393, 24.593], [8.037, 7.772, 20.484], [6.538, 3.985, 18.999], [4.47, 7.578, 19.111], [1.735, 7.635, 24.234], [1.733, 4.135, 24.241], [8.242, 4.14, 22.636], [0.707, 8.308, 14.125], [5.41, 5.739, 19.03], [8.242, 0.644, 22.636], [6.983, 0.64, 24.219], [9.381, 5.954, 20.982], [0.332, 9.3, 19.183], [8.274, 9.39, 24.586], [2.698, 4.107, 20.605], [1.904, 0.114, 18.652], [8.112, 0.657, 20.493], [2.99, 4.127, 22.657], [0.584, 9.387, 24.662], [4.399, 9.386, 23.127], [9.43, 9.301, 20.93], [1.735, 0.636, 24.237], [1.582, 9.302, 20.79], [0.27, 7.64, 22.84], [7.997, 4.137, 20.481], [5.835, 9.39, 24.648], [8.274, 5.894, 24.588], [6.676, 0.716, 18.999], [8.245, 7.638, 22.633], [9.76, 0.569, 19.191], [6.893, 6.061, 20.406], [5.513, 0.64, 22.834], [0.082, 2.524, 18.944], [5.419, 9.478, 19.291], [2.339, 6.913, 12.499], [9.423, 7.62, 18.854], [7.732, 3.08, 13.738], [8.093, 8.004, 16.994], [9.167, 3.614, 12.986], [9.412, 4.245, 19.001], [1.594, 5.879, 20.919], [1.279, 9.141, 11.607], [2.813, 3.988, 17.205], [4.451, 2.187, 17.389], [8.469, 9.797, 16.546], [3.348, 0.668, 17.35], [9.714, 7.056, 16.205], [4.496, 9.746, 17.362], [9.504, 2.096, 17.155], [7.077, 8.439, 18.568], [7.003, 7.577, 15.561], [1.4, 4.303, 18.967], [6.184, 5.747, 15.881], [2.942, 0.507, 15.452], [8.196, 1.564, 14.801], [0.986, 7.689, 16.002], [1.979, 2.931, 13.983], [9.644, 0.827, 15.827], [5.252, 6.156, 14.228], [2.587, 1.363, 13.079], [1.757, 5.303, 16.666]]}, "structure_after_r2SCAN": {"cell_angstrom": [10.5, 10.5, 30.0], "elements": "O O O O O Si Si O Si Si Si O Si Si O O O Si O Si Si O O Si Si Si O O O O O Si O O O O O O O O Si O O O Si O O O O O O O O Si O O O Si Si O Si Si Si O Si O Si O O O O O Hf O O O Hf O Hf O O O O O O O Hf O O O Hf Hf O O O O Hf O O O O O O Hf Hf O Hf O Hf O O Hf O O Hf Hf O O Hf O Hf O Hf O Hf O Hf O O Hf O Hf O O Hf O O O O O O O Hf Hf O O Nb Nb O O O O Nb O O Nb O O O O O O Nb O O Te Nb Te O O O", "tags": "101011000000111100101101001100010011001110100001010111001011010010110110211222221212112212212221212111111112222111222112211211122212121221211211111111111111111111111111111", "positions_angstrom": [[8.299, 7.553, 11.246], [6.463, 9.793, 5.335], [7.288, 5.415, 12.461], [7.145, 3.904, 5.716], [2.19, 4.375, 12.736], [9.415, 0.919, 9.137], [5.062, 9.721, 6.173], [4.737, 3.018, 6.259], [2.286, 0.317, 6.253], [1.471, 7.931, 7.522], [6.609, 5.971, 8.608], [3.157, 4.156, 7.989], [2.044, 8.411, 12.834], [8.058, 5.919, 11.085], [1.356, 8.31, 9.117], [4.809, 5.674, 20.817], [5.326, 6.929, 8.234], [5.747, 4.28, 6.451], [3.372, 9.225, 13.263], [3.699, 2.698, 7.449], [1.323, 9.643, 10.066], [4.81, 1.052, 11.024], [3.79, 0.089, 5.617], [2.943, 5.501, 11.847], [8.681, 3.822, 6.284], [6.807, 9.943, 8.602], [10.371, 10.369, 9.914], [6.878, 2.153, 12.364], [4.597, 8.189, 6.063], [6.177, 4.528, 8.002], [0.676, 4.201, 8.628], [3.627, 1.443, 9.95], [8.748, 3.639, 7.904], [8.982, 10.395, 5.396], [1.073, 9.156, 16.914], [6.74, 5.838, 10.157], [1.889, 9.407, 6.964], [8.011, 6.479, 7.888], [9.661, 2.36, 9.866], [7.784, 0.635, 9.187], [2.185, 4.095, 9.301], [4.516, 2.015, 8.668], [3.57, 3.33, 15.18], [9.978, 0.842, 7.612], [9.97, 1.032, 5.996], [5.452, 10.163, 7.712], [8.366, 7.775, 5.573], [2.57, 2.717, 10.146], [2.732, 6.909, 7.269], [5.232, 0.534, 13.575], [0.962, 0.732, 5.389], [4.558, 5.35, 11.96], [2.622, 0.14, 9.8], [3.69, 0.182, 13.873], [9.45, 2.54, 5.637], [2.49, 1.681, 7.126], [5.86, 7.661, 12.099], [7.912, 9.303, 5.914], [6.952, 8.549, 11.296], [6.488, 8.886, 9.777], [9.066, 6.73, 6.628], [5.778, 6.147, 12.689], [4.341, 6.862, 6.924], [4.889, 5.607, 6.019], [5.981, 0.819, 12.165], [9.337, 5.275, 5.946], [9.677, 3.847, 9.222], [6.993, 10.044, 11.938], [0.046, 7.358, 6.958], [2.458, 5.326, 10.307], [9.179, 4.989, 10.33], [7.828, 9.237, 7.548], [10.33, 9.282, 23.018], [4.775, 9.22, 20.871], [5.196, 5.242, 16.869], [0.943, 0.532, 22.739], [7.661, 7.532, 24.109], [6.51, 2.282, 24.548], [5.071, 2.28, 23.029], [3.702, 9.274, 24.491], [7.506, 9.315, 20.734], [1.258, 5.782, 24.554], [4.825, 0.589, 19.234], [6.511, 5.785, 24.548], [7.577, 2.271, 20.742], [10.064, 2.375, 20.755], [7.662, 4.033, 24.114], [3.701, 5.777, 24.502], [7.56, 6.085, 17.431], [0.943, 4.03, 22.742], [10.327, 2.282, 23.021], [3.542, 7.457, 20.407], [3.665, 0.53, 22.543], [6.19, 4.03, 22.733], [3.702, 2.272, 24.507], [0.745, 2.527, 14.792], [10.329, 5.782, 23.017], [4.807, 2.411, 20.919], [1.258, 2.279, 24.558], [2.247, 2.14, 20.333], [7.45, 4.186, 15.04], [2.388, 2.252, 17.396], [2.145, 7.386, 18.842], [6.115, 2.237, 19.285], [0.852, 5.81, 19.324], [4.555, 4.028, 18.876], [3.309, 0.421, 20.515], [6.192, 7.528, 22.723], [5.073, 5.778, 23.028], [3.668, 7.518, 22.543], [8.949, 2.286, 24.486], [8.681, 7.666, 20.389], [7.174, 3.902, 18.902], [5.103, 7.484, 19.008], [2.41, 7.527, 24.128], [2.408, 4.027, 24.134], [8.918, 4.032, 22.529], [1.054, 8.36, 14.142], [6.014, 5.627, 18.96], [8.918, 0.536, 22.529], [7.659, 0.533, 24.112], [10.042, 5.833, 20.877], [0.96, 9.18, 19.106], [8.949, 9.283, 24.479], [3.343, 3.976, 20.518], [2.575, -0.051, 18.556], [8.755, 0.551, 20.392], [3.666, 4.02, 22.55], [1.259, 9.28, 24.556], [5.075, 9.278, 23.02], [10.086, 9.183, 20.828], [2.41, 0.528, 24.13], [2.238, 9.186, 20.707], [0.946, 7.533, 22.734], [8.65, 4.049, 20.374], [6.51, 9.282, 24.542], [8.95, 5.786, 24.481], [7.327, 0.61, 18.885], [8.92, 7.53, 22.527], [10.422, 0.46, 19.12], [7.545, 5.96, 20.296], [6.188, 0.532, 22.727], [0.707, 2.407, 18.848], [6.068, 9.384, 19.178], [2.495, 6.936, 12.401], [10.054, 7.497, 18.768], [8.055, 2.929, 13.696], [8.658, 7.879, 16.866], [9.433, 3.53, 12.894], [10.055, 4.144, 18.89], [2.254, 5.773, 20.797], [1.332, 9.152, 11.607], [3.377, 3.89, 17.154], [5.046, 2.084, 17.247], [8.994, 9.659, 16.401], [3.971, 0.547, 17.254], [10.297, 6.913, 16.161], [5.168, 9.664, 17.24], [9.996, 1.955, 17.126], [7.726, 8.335, 18.48], [7.57, 7.44, 15.404], [2.046, 4.181, 18.871], [6.637, 5.703, 15.774], [3.329, 0.266, 15.435], [8.609, 1.458, 14.765], [1.511, 7.652, 15.923], [2.27, 2.934, 13.969], [10.129, 0.778, 15.731], [5.496, 6.142, 14.261], [2.775, 1.316, 13.107], [2.34, 5.213, 16.597]]}, "run_times": ["melt and quench of 2 cells with the learned potential PET-MAD, 64 runs (171 atoms): 3,088 to 7,959 s each on 4 vCPUs (AMD EPYC, Intel Xeon).", "r²SCAN relaxation, 128 runs (171 atoms): 127 to 1,144 s each on 16 vCPUs (AMD EPYC, Intel Xeon).", "HSE06 single point, 4 runs (171 atoms): 452 to 833 s each on 16 vCPUs (AMD EPYC, Intel Xeon)."]}